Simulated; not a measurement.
{"fragment": "CH3I", "formula": "CH3I", "face": "C54-TiSi₂(131)", "about": "Part of a network of reactions for the thermal atomic layer deposition of TiSi2 on itself. The slab was cut from the crystal at rev-vdW-DF2's lattice (a = 4.805, b = 8.267, c = 8.541 Å), and is 7.5 Å thick, with its lowest 50% of atoms held and Si and Ti outermost. In rev-vdW-DF2 its surface energy is 10% above that of the lowest face that was tried, (111), at chemical potentials midway between those of the film's equilibria with its two neighbouring solids. In rev-vdW-DF2's tests of this slab with Cl, CO and an adatom, a finer k-mesh than the energies' moved an energy of adsorption by up to 0.01 eV (0.8%), a wider cell (where the site was the same) by 0.008 eV (0.5%), and more held layers by 0.01 eV (0.7%), where the percentages are of those energies' mean size. By rev-vdW-DF2's static energies this ending would take up more Si even at the film's Si-poor limit, so a lone fragment here binds to a face that would probably be partly covered. The film is taken to be this form of the crystal, though it may grow in another, or be amorphous.", "method": "Plane-wave PAW DFT. rev-vdW-DF2 made the structures and vibrations, from starts that learned potentials proposed, and r²SCAN+rVV10, optB88-vdW and RPBE are single points on those structures. optB88-vdW is close kin to rev-vdW-DF2, so their agreement shows little, and RPBE has no dispersion, so it binds large fragments too weakly. A star marks what is adsorbed. Each fragment is alone in its cell on a clean face, where a film that grows is crowded and rough. Energies are electronic, with no zero-point energy unless they say so. The slab is Ti24Si48, with its lowest 36 atoms held, in a cell of 1.11 nm² by 25 Å, with a dipole correction. Its k-mesh is 2×2 shifted for structures and 3×3 shifted for energies, which are extrapolated from a Gaussian smearing of 0.2 eV. Each energy had a search for lower electronic states. rev-vdW-DF2's also tested for a magnet, and the other methods have spin only where it found one. Free molecules and solids were relaxed in rev-vdW-DF2 too, in cells and meshes of their own, and each method has one cutoff for them and the slab. Atoms count as bonded within 1.22 times the sum of their covalent radii plus 0.1 Å, and hollows of different stacking aren't told apart. Wavenumbers are with the slab held still, so by the reduced mass the stretch of a bond to one of its atoms is too low, by up to about half where that atom is much the lighter.", "search": "The learned potential PET-MAD relaxed 40 starts, which were made by docking it at random sites. It then tried 16 changes to the lowest. Another learned potential relaxed 96 more starts. DFT relaxed 5 of the proposed structures.", "known_errors": ["Against 9 binding energies of H, O and small molecules on Ru, Rh and Ir, derived from measurements, the mean absolute error was 0.33 eV (29% of the mean size) in rev-vdW-DF2, 0.49 (43%) in r²SCAN+rVV10, 0.33 (29%) in optB88-vdW and 0.29 (25%) in RPBE. In rev-vdW-DF2, all of them were too strong. RPBE's error is mostly that of NH₃ and two alkanes, which it binds too weakly or not at all. In rev-vdW-DF2, 7 differences between them of over 0.2 eV (0.61 on average) were 25% off, and 100% had the right sign. So rev-vdW-DF2 missed our pass mark (0.2 eV and 25%, with differences under 50% off and 85% right in sign). Trends between faces are barely tested. No measured case had a halogen, a precursor or a large ligand, or was on Mo or a compound.", "A random 75 early fragments were searched again, about three times as hard and from another seed. In rev-vdW-DF2 that found a state over 0.1 eV lower (3% of a mean formation energy) in 6 of them, by at most 0.8 eV. The larger ones among them had had about 50 to 65 starts on PET-MAD, where later ones have 112."], "adsorption_energy_eV": {"reaction": "CH3I(g) → CH3I*", "rev-vdW-DF2": -1.09, "r²SCAN+rVV10": -1.15, "optB88-vdW": -1.13, "RPBE": -0.45, "range": "0.70 eV, 73% of their mean size (0.06 eV without RPBE)", "signs": "agree"}, "formation_energy_eV": {"reaction": "CH4(g) + HI(g) → CH3I* + H2(g)", "rev-vdW-DF2": -0.43, "r²SCAN+rVV10": -0.41, "optB88-vdW": -0.5, "RPBE": 0.28, "range": "0.78 eV, 193% of their mean size (0.09 eV without RPBE)", "signs": "differ, but only by RPBE's"}, "desorption": {"about": "Whole, by detailed balance with an ideal gas, assuming that every collision sticks with no barrier, on 15 sites a nm². It may react sooner. The adsorbate's atoms vibrate harmonically on a rigid slab, with imaginary modes and those under 50 cm⁻¹ raised to that, which understates the entropy of what is loosely bound.", "°C": [200, 300, 400], "rev-vdW-DF2_zero_point_change_on_adsorbing_eV": 0.02, "free_energy_of_adsorption_at_10_Pa_eV": {"rev-vdW-DF2": [0.04, 0.26, 0.48], "r²SCAN+rVV10": [-0.01, 0.21, 0.43], "optB88-vdW": [0.0, 0.22, 0.44], "RPBE": [0.68, 0.9, 1.12]}, "log10_rate_constant_per_s": {"rev-vdW-DF2": [4.3, 6.1, 7.4], "r²SCAN+rVV10": [3.7, 5.6, 7.0], "optB88-vdW": [3.8, 5.7, 7.1], "RPBE": [11.0, 11.7, 12.1], "range": [7.3, 6.1, 5.1], "range_without_RPBE": [0.6, 0.5, 0.4]}}, "in_rev-vdW-DF2": {"bonded": "I to 1 Ti", "bonds_to_the_slab_Å": {"I5–Ti(s)": [2.81]}, "own_bonds_Å": {"C1–H2": 1.09, "C1–H3": 1.09, "C1–H4": 1.09, "C1–I5": 2.18}, "bader_charge_e": -0.01, "bader_charges_e": {"C1": -0.17, "H2": 0.07, "H3": 0.05, "H4": 0.06, "I5": -0.02}, "work_function_eV": {"clean": 4.38, "with_it": 3.83}, "d_band_centre_of_the_bonded_atoms_when_clean_eV": 0.95, "largest_move_of_a_slab_atom_Å": 0.04, "wavenumbers_cm-1": "21 28 49 88 110 125 461 856 857 1208 1394 1403 2970 3091 3104", "poses_and_their_eV_above_it_on_the_structures_mesh": [["I to 1 Ti", 0.0], ["I to 1 Ti", 0.03], ["I to 2 Ti", 0.14]], "structure_Å": "C1 0.00 0.00 3.30; H2 0.50 0.81 2.75; H3 0.08 0.11 4.38; H4 -1.03 -0.14 2.96; I5 1.07 -1.82 2.76; Ti(s) 0.80 -2.03 -0.03"}, "run_times": ["a search for a fragment's poses with the learned potential PET-MAD (77 atoms): 275 s on 16 vCPUs (Intel Xeon).", "relaxations with a learned potential, and not DFT (77 atoms): 14 s on one shared H100.", "rev-vdW-DF2 relaxation of a slab, 6 runs (72 to 77 atoms): 31 to 263 s each on 16 vCPUs (AMD EPYC, Intel Xeon).", "rev-vdW-DF2 single point on a slab, with a search for lower electronic states, 3 runs (72 to 77 atoms): 14 to 344 s each on 16 vCPUs (AMD EPYC, Intel Xeon).", "r²SCAN+rVV10 single point on a slab, with a search for lower electronic states, 2 runs (72 to 77 atoms): 104 to 185 s each on 16 vCPUs (AMD EPYC).", "optB88-vdW single point on a slab, with a search for lower electronic states, 2 runs (72 to 77 atoms): 31 to 50 s each on 16 vCPUs (AMD EPYC, Intel Xeon).", "RPBE single point on a slab, with a search for lower electronic states, 2 runs (72 to 77 atoms): 37 to 40 s each on 16 vCPUs (Intel Xeon).", "rev-vdW-DF2 force constants of an adsorbate by finite differences in the DFT code (77 atoms): 482 s on 16 vCPUs (Intel Xeon)."]}